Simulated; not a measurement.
{"formula": "CoBi3", "space_group": "P2_1/c", "property": "vacancy", "of": {"defect": "Co vacancy", "charge": 0}, "method": {"name": "r²SCAN+rVV10 supercell, relaxed in a fixed cell", "program": "dft", "known_error": "In 25 pure metals the vacancy's energy was 0.3 eV from the measured one on average and up to 1.1 eV off; no alloy or metallic compound was checked, and of magnetic compounds only two oxides, whose O vacancies were 0.3 and 0.9 eV too high."}, "notes": ["It is in an antiferromagnetic supercell of 64 atoms that repeats every 11.4 Å.", "The values leave out spin–orbit coupling.", "The remaining notes are on the crystal's structure and ground state.", "r²SCAN puts the magnetic metals Cr, Fe and Co too low in energy beside many of their compounds, so one that has been made can seem unstable, most of all where that element is among its competing phases.", "r²SCAN+rVV10 can give a metal moments that are too large, or that the real one lacks, and can choose the wrong order."], "values": {"formation_energy_with_its_atom_put_in_its_element_eV": -0.18, "the_same_with_no_atom_moved_eV": 0.04, "element_as": "ferromagnetic fcc Co (space group Fm-3m, lower in r²SCAN+rVV10 than its usual form)", "change_of_net_moment_muB": 0.5}, "structure": {"cell": {"a": 4.038, "b": 11.816, "c": 8.839, "beta": 94.97}, "sites": [["Co", "4e", 0.2347, 0.0223, 0.4116], ["Bi", "4e", 0.1738, 0.0971, 0.1273], ["Bi", "4e", 0.2598, 0.673, 0.0831], ["Bi", "4e", 0.2878, 0.0981, 0.7053]], "relaxed_in": "r²SCAN+rVV10", "starting_structure": "a calculated one from the Materials Project"}, "ground_state": {"method": "r²SCAN+rVV10", "program": "dft", "energy_above_hull_meV_per_atom": 133, "magnetic_order": "antiferromagnetic"}, "notes_on_the_results": {"notes": ["Since its energy is below zero, the perfect crystal would give up some Co to the element.", "Relaxing moves the nearest atoms: 2 Co by 0.01 Å outwards on average; 7 Bi by 0.01 to 0.18 Å inwards. The only distance that shortens by 0.4 Å or more, to under 3.6 Å, is Bi–Bi, from 4.04 to 3.43 Å.", "A learned potential (PET-OMat) gave DFT its first guess, and found no other low minimum by pushing the atoms around this vacancy. From the undistorted crystal, DFT reached the same energy.", "The remaining notes are on the crystal's structure and ground state.", "The crystal's relaxation began in space group Pnma with 16 atoms in the primitive cell, and didn't keep that symmetry.", "Another structure of this formula, one built by analogy with a form of CoSb₃, in space group Im-3, lies 12 meV per atom below the crystal."]}, "run_times": {"this_property": ["The learned potential PET-OMat, relaxations of a supercell with a vacancy (63 atoms, 1 defect position): 24 s on 16 vCPUs (Intel Xeon).", "r²SCAN+rVV10 relaxation in a fixed cell, 3 runs (12 k-points, spin-polarised): from 4.1 min (64 atoms, 7 steps) to 9.1 min (63 atoms, 9 steps) on 16 vCPUs, summing to 21 min.", "r²SCAN+rVV10 single point, 5 runs (spin-polarised): from 37 s (32 atoms, 24 k-points) to 20 min (63 atoms, 90 k-points) on 16 vCPUs (Intel Xeon), summing to 40 min.", "Together these used 16 vCPU-hours.", "Its runs, timed or not, include those on the perfect crystal, but not any shared ones behind its element's energy."]}}